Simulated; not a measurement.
{"formula": "Ti2MnPdSb2", "space_group": "R3m", "property": "Bader charges", "method": {"name": "r²SCAN, with Bader's analysis of the density", "program": "our DFT code", "known_error": "In our tests on over 100 crystals, our DFT code's and VASP's mean charges of an element differed by 0.01 e in the median, and by about 0.3 e at most, in perchlorates, where our DFT code's match a calculation with all the electrons."}, "notes": ["Sites are numbered by element in the order of the structure's list, and are given only where an element's atoms differ by 0.05 e or more.", "A Bader charge is not an oxidation state: in a salt it's usually smaller, and in an alloy it also counts how the atoms share the space.", "Our own script averages the atoms' charges, and gives any maximum of the density on a bond between two like atoms of a non-metal or metalloid to those atoms.", "Electrons between the atoms, as in an electride, count as an atom's unless the density has a maximum there.", "The values leave out spin–orbit coupling.", "The remaining notes are on the crystal's structure and ground state.", "r²SCAN can give a metal moments that are too large, or that the real one lacks, and can choose the wrong order."], "structure": {"cell": {"a": 4.338, "c": 21.234}, "sites": [["Ti", "3a", 0, 0, 0], ["Ti", "3a", 0, 0, 0.4941], ["Mn", "3a", 0, 0, 0.1204], ["Pd", "3a", 0, 0, 0.6239], ["Sb", "3a", 0, 0, 0.2428], ["Sb", "3a", 0, 0, 0.7504]], "relaxed_in": "r²SCAN", "starting_structure": "a calculated one, made by putting other elements into a structure from the Materials Project or the Crystallography Open Database and relaxing it with the learned potential PET-OMat"}, "values": {"mean_charges_e": {"Ti": 1.28, "Mn": -0.31, "Pd": -1.15, "Sb": -0.56}, "charges_of_unlike_sites_e": {"Ti1": 1.36, "Ti2": 1.2, "Sb1": -0.43, "Sb2": -0.68}, "mean_basin_volumes_Å3": {"Ti": 12.2, "Mn": 15.3, "Pd": 21.5, "Sb": 27.1}}, "ground_state": {"method": "r²SCAN", "program": "our DFT code", "energy_above_hull_meV_per_atom": 30, "magnetic_order": "antiferromagnetic"}, "run_times": {"this_property": ["Our DFT code, r²SCAN single point with Bader charges (12 atoms, 432 k-points, spin-polarised): 40 s on 16 vCPUs (AMD EPYC)."]}}